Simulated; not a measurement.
{"formula": "BiMoO4F", "space_group": "P2_1/c", "property": "spin–orbit splittings at the band edges", "method": {"name": "r²SCAN with spin–orbit coupling", "program": "dft", "known_error": "In our tests on 11 semiconductors with no atom heavier than tellurium, r²SCAN's split-off energies were typically 5% under the measured ones (in Carrier and Wei, arXiv:cond-mat/0403409), while its gaps are usually too narrow, and its spin splittings have had only one test against measurement (Sakano et al., arXiv:1205.3005)."}, "notes": ["The bands, and so the gap, were made self-consistent with spin–orbit coupling, with no atom moved.", "The crystal has an inversion, which with time reversal keeps every level twofold, so no band's spins are split.", "Coordinates of k are in the reciprocal axes of the conventional cell.", "The remaining notes are on the crystal's structure and ground state.", "With spin–orbit coupling a gap in r²SCAN is usually too narrow, so it needn't be nearer the real one than the gap without."], "values": {"r²SCAN_gap_without_the_coupling_eV": 3.33, "r²SCAN_gap_with_the_coupling_eV": 3.07, "valence_top_at": "near k = (0.38, 0, −0.25)", "conduction_bottom_at": "Γ", "valence_spin_splitting_meV": 0, "valence_spin_splitting_coefficient_α_eV_Å": 0, "conduction_spin_splitting_meV": 0, "conduction_spin_splitting_coefficient_α_eV_Å": 0}, "structure": {"cell": {"a": 5.309, "b": 12.656, "c": 6.876, "beta": 113.35}, "sites": [["Bi", "4e", 0.1326, 0.0584, 0.3005], ["Mo", "4e", 0.4283, 0.1441, 0.8711], ["O", "4e", 0.2033, 0.0662, 0.9518], ["O", "4e", 0.2584, 0.6557, 0.4125], ["O", "4e", 0.3016, 0.2282, 0.2918], ["O", "4e", 0.4874, 0.076, 0.6647], ["F", "4e", 0.0696, 0.5976, 0.9823]], "relaxed_in": "r²SCAN", "starting_structure": "a guess, made by putting other elements into another crystal's structure, and relaxing or resizing it with learned potentials"}, "ground_state": {"method": "r²SCAN", "program": "dft", "energy_above_hull_meV_per_atom": 0, "magnetic_order": "none"}, "notes_on_the_results": {"notes": ["Without the coupling, neither edge is a threefold level that lies clear of the other bands, so no split-off energy is given.", "The remaining notes are on the crystal's structure and ground state.", "Without spin–orbit coupling, a wide gap in r²SCAN of an oxide of Bi is typically within about 10% of the measured edge of absorption."]}, "run_times": {"this_property": ["r²SCAN+SOC single point with band energies (28 atoms, 24 k-points, with a search for the band edges over many further k-points): 28 s on 16 vCPUs (AMD EPYC)."]}}